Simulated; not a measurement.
{"film": "amorphous In–Ga–Zn oxide (In:Ga:Zn = 2:2:1)", "defect": "one added H", "method": "Plane-wave PAW DFT in VASP 6.6.1, with the potentials In_d, Ga_d_GW, Zn, O and H, at 450 eV, in a periodic amorphous cell of about 72 metal atoms, made self-consistent at the one k-point (¼, ¼, ¼). Each run begins with a rough one in PBEsol, which in a charged cell gives a BRMIX warning, as it starts from neutral atoms. Every run is a single point at a structure that r²SCAN relaxed in our DFT code, in a cell that a learned potential had quenched. A defect's structure is a minimum from a search about one site. It needn't be the lowest there, nor its charge the stable one. The cell has one defect for about 100 O, and a uniform background cancels any charge. Its O are matched to the perfect film's by the least movement, which also names any vacant site, and a distance from the defect is from the nearest of that site and its H. r²SCAN and LAK are meta-GGAs, and HSE06 is a screened hybrid. A shift is a core electron's binding energy, as XPS sees it, less its element's mean in the perfect cell. An initial-state shift has no hole, and is that of the depth of r²SCAN's 1s level, for the metals too. A shift with the hole comes from the cost in total energy of taking an electron from one atom's O 1s, In 3d, Ga 2p or Zn 2p shell and out of the cell, while the valence electrons relax, without spin, and the atoms and the other core electrons are held. That cost less the 1s level's depth is set against its mean over eight O, or two atoms of that metal, drawn at random from the perfect cell, and the difference is added to the initial-state shift. A defect's cell is aligned with the perfect one on the levels of the half of the atoms that lie furthest from the defect. The atoms described are any hydroxyl's O, the nearest metal to any H on metal and, where electrons are trapped, the nearby metal or pair of metals whose spheres gain most s electrons in r²SCAN. Beside an H, those must also match the metals that hold the electrons in our DFT code. If that leaves no O or no metal, the most changed one is added, which is that within 4 Å whose 1s level the defect moves most, up or down. In, Ga and Zn count as bonded to O within 2.65, 2.35 and 2.5 Å, and to H within 2.45, 2.2 and 2.25, and H to O within 1.3.", "film's_making": "The film is modelled by 8 cubic, periodic and stoichiometric cells of 168 atoms, with no surface and no hydrogen of their own. A learned potential cooled each from a melt, at 10 K/ps from 1,900 to 700 K, at no pressure. r²SCAN relaxed the cells to zero pressure, though a cube keeps a shear stress of about 1 GPa, and aged them: it put a vacancy (neutral, and +2) or a proton at each O, or a hydride beside each metal atom, relaxed, undid that and relaxed again, and kept any form that was over 0.04 eV lower with no O–O or metal–metal bond. A wider search can still find lower ones. A sputtered or ALD film isn't made so, and its structure may differ.", "known_errors": "An initial-state shift can have the wrong sign beside a defect: in our first 450 or so defects, r²SCAN's hole added 0.4 to 1.0 eV at a hydroxyl, and took 0.3 to 1.0 eV from a metal with trapped electrons, 0.2 ± 0.1 from a hydride's metal and 0.1 ± 0.2 from an O beside a vacancy. Beside a charged defect that was alone, with no free carriers, the shifts would be roughly 0.2 eV higher for each positive charge and lower for each negative one, which can be 100% of them, and that isn't added. The few drawn atoms leave the zero of the shifts with a hole unsure by about 0.04 eV, or 8% of a shift of 0.5 eV. In five defects' cells, a cutoff of 600 eV or four k-points moved r²SCAN's shifts by at most 0.01 eV, or 2% of their mean size. Between gases, such shifts were within about 5% of those of PySCF with all electrons, though each metal had only two or three gases. No larger cell was tried, and no second code has repeated a film.", "lab_check": "Against hydroxyls' measured O 1s shifts in eight crystalline hydroxides and oxyhydroxides, r²SCAN's were 14% (0.16 eV) off on average, mostly too small, which passes our bar of 25%. LAK's and HSE06's were 12% off. In amorphous InGaZnO₄, ZnGa₂O₄ and ZnAl₂O₄, seven separations of O 1s from a metal's line, less the same in that metal's own oxide, were 92% (0.23 eV) off in r²SCAN, which misses that bar, though the sources themselves scatter by 0.1 to 0.3 eV. The shifts of metal–metal bonds in GaSe and InSe had the right sign and were 33% too small, but are too few for a test. No shift at a vacancy or a hydride was checked.", "series": "XPS shifts: added H atoms in amorphous In–Ga–Zn oxide (In:Ga:Zn = 2:2:1)", "cell": {"name": "cell 6, site 74", "atoms_with_no_defect": "In28 Ga28 Zn14 O98", "side_Å": 13.03, "film's_density_g/cm³": 5.88}, "charge": "+1", "hydrogen_is": "a hydroxyl", "atoms_within_4_Å_of_the_defect_or_described_below,_by_their_numbers_in_this_cell,_xyz_in_Å": "H 168: 0.00 0.00 0.00; O 144: 0.78 0.07 -0.59; O 134: -1.42 -0.51 1.07; Zn 61: 0.42 -1.05 -2.19; Zn 60: -2.24 -1.49 -0.44; Ga 40: -2.18 1.11 1.29; O 74: -0.68 -2.36 -1.27; In 25: 1.76 1.92 -0.93; O 151: 1.26 -0.35 2.58; In 1: 2.61 -0.82 0.95; O 87: -1.71 2.45 0.09; O 160: 1.84 -2.61 0.27; O 109: 2.90 1.21 0.68; In 21: -0.64 -1.34 2.94; Zn 67: 1.33 1.63 2.58; O 115: -3.01 -0.21 -1.61; O 81: -1.12 1.89 2.64; O 102: 1.07 3.10 1.20; In 12: 0.06 -3.61 0.39; O 101: -0.56 -0.10 -3.60; O 105: 0.73 2.66 -2.68; O 90: -1.18 -3.12 2.04", "atoms": [{"line": "O 1s of atom 144", "is": "a hydroxyl's O", "neighbours_(and_how_many_O_each_metal_has)": "Zn at 1.99 Å (4 O), In at 2.12 Å (6 O), In at 2.55 Å (6 O); H at 0.985 Å", "from_the_defect_Å": 0.98, "in_the_perfect_film": "Zn at 1.89 Å (4 O), In at 2.03 Å (5 O), In at 2.17 Å (6 O)", "moved_from_there_Å": 0.16, "initial-state_shift_in_r²SCAN_eV": 0.68, "of_which_the_change_from_the_perfect_film_eV": 1.59, "shift_with_the_hole_eV": {"r²SCAN": 1.27, "LAK": 1.38, "HSE06": 1.25}}, {"line": "Zn 2p of atom 61", "is": "the most changed metal within 4 Å", "neighbours": "O at 1.92, 1.94, 1.97 and 1.99 Å; nearest metal Ga at 3.16 Å", "from_the_defect_Å": 2.46, "in_the_perfect_film": "O at 1.89, 1.96, 1.97 and 1.99 Å; nearest metal Ga at 3.13 Å", "moved_from_there_Å": 0.09, "initial-state_shift_in_r²SCAN_eV": -0.16, "of_which_the_change_from_the_perfect_film_eV": 0.41, "shift_with_the_hole_eV": {"r²SCAN": -0.17, "LAK": -0.25, "HSE06": -0.16}}], "other_atoms_within_4_Å": {"columns": "the atom (and its neighbours), its distance from the defect in Å, its initial-state shift in r²SCAN, and the change in that from the perfect film, in eV", "rows": ["O 134 (InGaZn) 1.85 0.12 0.33", "Zn 60 (4 O) 2.73 -0.33 0.19", "Ga 40 (4 O) 2.77 0.05 0.18", "O 74 (In2Zn2) 2.77 -0.06 0.07", "In 25 (6 O, was 5 O) 2.77 0.03 0.40", "O 151 (In3Zn) 2.89 0.40 0.07", "In 1 (6 O) 2.90 -0.17 0.30", "O 87 (In2Ga) 2.99 0.38 0.10", "O 160 (In2Zn) 3.21 -0.26 0.38", "O 109 (In3, was In3Zn) 3.21 -0.33 0.24", "In 21 (5 O) 3.29 0.22 0.12", "Zn 67 (5 O) 3.33 0.29 0.14", "O 115 (InGaZn) 3.42 -0.18 0.04", "O 81 (InGa2Zn, was InGa2) 3.43 0.23 0.15", "O 102 (In2GaZn, was InGaZn) 3.49 0.37 0.31", "In 12 (5 O) 3.63 -0.20 0.14", "O 101 (InGaZn2) 3.65 0.18 0.06", "O 105 (InGa2) 3.85 0.17 0.10", "O 90 (In3, was In3Zn) 3.91 0.01 0.07"]}, "initial-state_shifts_in_r²SCAN_of_the_cell's_97_O_other_than_a_hydroxyl's": {"mean_change_from_the_perfect_film_of_the_12_within_4_Å_eV": 0.16, "greatest_eV": {"here": 0.99, "at_the_same_sites_in_the_perfect_film": 0.91}, "number_over_+0.8_eV": {"here": 2, "at_the_same_sites_in_the_perfect_film": 2}}, "rough_addition_to_the_shifts_beside_the_defect_if_it_were_alone,_with_no_background_or_free_carriers,_as_a_point_charge_in_the_film's_calculated_static_permittivity_eV": 0.2, "mean_seconds_for_one_hole_on_16_vCPUs,_with_the_last_two_starting_from_r²SCAN's_orbitals": {"the start in PBEsol": 341, "r²SCAN": 522, "LAK": 602, "HSE06": 3380}, "run_times": ["r²SCAN ground state, with core levels and field gradients, in VASP, 2 runs (168 to 169 atoms): 681 to 792 s each on 16 vCPUs (AMD EPYC, Intel Xeon).", "single points with a core hole in r²SCAN, then LAK, then HSE06, in VASP, 2 runs (169 atoms): 4,200 to 5,494 s each on 16 vCPUs (AMD EPYC).", "LAK ground state, with core levels and field gradients, in VASP (169 atoms): 590 s on 16 vCPUs (Intel Xeon).", "HSE06 ground state, with core levels and field gradients, in VASP (169 atoms): 2,971 s on 16 vCPUs (Intel Xeon)."]}